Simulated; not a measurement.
{"formula": "Mn3Fe2O8", "space_group": "C2/m", "property": "Bader charges", "method": {"name": "r²SCAN+U (U = 1.7 eV on Mn and 2.5 eV on Fe), with Bader's analysis of the density", "program": "our DFT code", "known_error": "In our tests on over 100 crystals, our DFT code's and VASP's mean charges of an element differed by 0.01 e in the median, and by about 0.3 e at most, in perchlorates, where our DFT code's match a calculation with all the electrons."}, "notes": ["Sites are numbered by element in the order of the structure's list, and are given only where an element's atoms differ by 0.05 e or more.", "A Bader charge is not an oxidation state: in a salt it's usually smaller, and in an alloy it also counts how the atoms share the space.", "Our own script averages the atoms' charges, and gives any maximum of the density on a bond between two like atoms of a non-metal or metalloid to those atoms.", "The remaining notes are on the crystal's structure and ground state.", "In our tests on oxides, the gap in r²SCAN with a U missed measured ones by 0.5 eV on average, and was about as often too wide as too narrow.", "r²SCAN+U can choose the wrong magnetic order, or give one to a crystal that really has none."], "structure": {"cell": {"a": 9.936, "b": 5.691, "c": 4.916, "beta": 102.58}, "sites": [["Mn", "2a", 0, 0, 0], ["Mn", "4h", 0, 0.2553, 0.5], ["Fe", "4i", 0.2888, 0, 0.8884], ["O", "4i", 0.0998, 0, 0.3739], ["O", "4i", 0.3958, 0, 0.5984], ["O", "8j", 0.1135, 0.2263, 0.8698]], "relaxed_in": "r²SCAN+U (U = 1.7 eV on Mn and 2.5 eV on Fe)", "starting_structure": "a calculated one from the Alexandria database"}, "values": {"mean_charges_e": {"Mn": 1.99, "Fe": 1.56, "O": -1.14}, "charges_of_unlike_sites_e": {"O1": -1.08, "O2": -1.12, "O3": -1.17}, "mean_basin_volumes_Å3": {"Mn": 6.7, "Fe": 10.3, "O": 11.9}}, "ground_state": {"method": "r²SCAN+U", "program": "our DFT code", "energy_above_hull_meV_per_atom": 73, "magnetic_order": "ferrimagnetic"}, "notes_on_the_results": {"notes": ["The remaining notes are on the crystal's structure and ground state.", "Another structure of this formula, one built by analogy with a form of Co₂Mn₃O₈, in space group Pmn2_1, lies 30 meV per atom below the crystal."]}, "run_times": {"this_property": ["Our DFT code, r²SCAN+U single point with Bader charges (13 atoms, 300 k-points, spin-polarised): 21 s on 16 vCPUs (AMD EPYC)."]}}